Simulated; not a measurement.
{"formula": "Ce2NpN2Se2", "space_group": "C2/m", "property": "orbital make-up of the electronic states", "method": {"name": "r²SCAN, with Löwdin's projections of the states", "program": "our DFT code", "known_error": "In our tests on 61 crystals, our DFT code and VASP agreed within 0.05 eV on a centre and 1 point on a share nine times in ten, but another choice of orbitals often changes a share by 10 to 60% of itself, and typically moves a centre by 0.1 eV, or by 0.3 for an early metal's d and 0.7 for a metal's p."}, "notes": ["Our DFT code projects the states on free atoms' orbitals, made orthogonal by Löwdin's method, and our own script averages over energy, so counts and shares are approximate.", "A shell's centre is the mean energy of the middle 80% of its filled states, over all its element's atoms, and its marks are the means around their 10% and 90% points. Its count includes its share of the bonds, so a formally empty shell has one too.", "What a shell has below the lowest energy that is counted, as in the 2s bands of N, O and F, is left out, so its count can be short.", "Energies are from the Fermi level, and states are counted down to −12 eV. A shell may have gaps between its marks, so its centre is a mean and needn't be a level. Weight in a distant band can pull a mark far out, and the centre too.", "In reality the 5f states of Np are much changed by spin–orbit coupling and by correlation, which are left out, so their figures are only a rough guide.", "Densities of states are of both spins, and are converged to about 5%, except beside narrow peaks and in dips. Those at the Fermi level are averaged over about 0.1 eV, so beside a steep edge they take in its tail.", "The rest of the states lies in shells that aren't named, such as most elements' outer s, or in no orbital, as between the atoms. Most metals' empty p shells aren't projected on, so their neighbours' counts and shares take in part of that weight.", "The d shells of Ce and Np are wide enough to take in part of the neighbours' states, so their weight in the filled states and at the Fermi level can be too high.", "These states are calculated without spin–orbit coupling, which would split Ce 4f and Se 4p.", "The remaining notes are on the crystal's structure and ground state.", "r²SCAN leaves the 4f electron of trivalent Ce at the Fermi level, which can make an insulator a metal. A partly filled 4f shell has several states in r²SCAN, and a calculation can end in one that is up to 0.1 eV per atom above the lowest.", "A partly filled 5f shell has several states in r²SCAN, and a calculation can end in one that is up to 0.1 eV per atom above the lowest, with another gap and another ranking of the magnetic orders. In our tests, r²SCAN's volumes for metals with moments on uranium, plutonium or americium ran from 6% too small to 15% too large.", "The ground state's moments on neptunium are the spins alone, without the orbital moments that spin–orbit coupling brings. The real moments on neptunium, and their order, may be quite different, and in many such metals they vanish.", "DFT can miss strong correlation in the 5f bands of neptunium, so the real states at the Fermi level may be quite different.", "r²SCAN can give a metal moments that are too large, or that the real one lacks, and can choose the wrong order."], "caution": "Some of these results are doubtful; see the notes after them.", "structure": {"cell": {"a": 12.311, "b": 3.984, "c": 7.327, "beta": 121.74}, "sites": [["Ce", "4i", 0.1915, 0, 0.7478], ["Np", "2a", 0, 0, 0], ["N", "4i", 0.1894, 0, 0.0755], ["Se", "4i", 0.4309, 0, 0.6622]], "relaxed_in": "r²SCAN", "starting_structure": "a calculated one from the Alexandria database"}, "values": {"filled_shells": {"Ce 5d": {"electrons_per_atom": 1.4, "centre_eV": -3.69, "lower_mark_eV": -4.8, "upper_mark_eV": -2.2}, "Ce 4f": {"electrons_per_atom": 1.2, "centre_eV": -0.47, "lower_mark_eV": -3.0, "upper_mark_eV": -0.1}, "Np 6d": {"electrons_per_atom": 1.8, "centre_eV": -3.97, "lower_mark_eV": -4.9, "upper_mark_eV": -2.7}, "Np 5f": {"electrons_per_atom": 4.1, "centre_eV": -1.29, "lower_mark_eV": -3.2, "upper_mark_eV": -0.5}, "N 2p": {"electrons_per_atom": 3.7, "centre_eV": -3.45, "lower_mark_eV": -4.5, "upper_mark_eV": -2.2}, "Se 4p": {"electrons_per_atom": 4.6, "centre_eV": -3.56, "lower_mark_eV": -4.8, "upper_mark_eV": -2.5}}, "states_at_the_fermi_level_per_eV_per_atom": 0.1, "mean_states_per_eV_per_atom_in_ranges_from_the_fermi_level": {"−1.5 to 0 eV": 0.48, "−0.3 to 0 eV": 0.95, "0 to 0.3 eV": 0.054, "0 to 1.5 eV": 1.25}, "shares_at_the_fermi_level_percent": {"Ce 4f": 89, "Np 5f": 5, "Ce 5d": 2, "Se 4p": 2, "Np 6d": 1, "N 2p": 1, "the rest": 1}, "states_at_the_fermi_level_per_eV_per_atom_of_its_element": {"Ce 5d": 0.006, "Ce 4f": 0.31, "Np 6d": 0.01, "Np 5f": 0.034, "N 2p": 0.002, "Se 4p": 0.006}}, "ground_state": {"method": "r²SCAN", "program": "our DFT code", "energy_above_hull_meV_per_atom": 0, "magnetic_order": "ferromagnetic", "kind_of_order_is_decided_in_this_method": false}, "notes_on_the_results": {"notes": ["Averaged over about 0.1 eV, the curve that gives the ranges' means has 0.370 at its own Fermi level, so the figures at the Fermi level depend much on how the states are smeared and sampled.", "Within 1.5 eV of the Fermi level the density of states, per eV and atom and averaged over about 0.1 eV, is highest (3.30) at the upper end of that range. Unaveraged, it is under 0.002, as in a gap or a very light band, from about −1.65 to −1.10 eV.", "The remaining notes are on the crystal's structure and ground state.", "The magnetic order is undecided, since the lowest states are too close to rank with confidence.", "The ground state's bands, in r²SCAN, touch or overlap only slightly, and that functional can close a real gap."]}, "run_times": {"this_property": ["Our DFT code, r²SCAN single point with density of states (7 atoms, 10×10×10 k-mesh, 19×19×19 k-mesh for the density of states, spin-polarised): 5.5 min on 16 vCPUs (Intel Xeon)."]}}